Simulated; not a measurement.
{"title": "Selective deposition: binding and first reactions of MoOCl₄ [tetrachlorooxomolybdenum] on amorphous Si₂N₂O with 1.7 NH₂, 3.4 OH and 3.4 NH per nm²", "notation": "A star marks what is bound to the surface.", "series": [{"series": "Selective deposition: MoOCl₄ [tetrachlorooxomolybdenum] on each surface", "what_changes": "the surface"}, {"series": "Selective deposition: each precursor on amorphous Si₂N₂O with 1.7 NH₂, 3.4 OH and 3.4 NH per nm²", "what_changes": "the precursor"}], "method": {"slab": "The slab was cut from a glass that learned NEP potentials quenched from the melt, and that r²SCAN+rVV10 relaxed to zero stress. Its lower part is held, and the cut bonds there are capped with H. The learned PET-MAD-S 1.6 annealed both the glass and the slab's top, and r²SCAN+rVV10 then chose among several forms. For this record DFT relaxed all but the 43 held atoms of the slab's 115 (Si₃₅N₃₈H₂₄O₁₈), in a periodic cell of 10.92 by 10.79 Å at 90° (1.18 nm²) that is 30 Å high.", "dft": "Plane-wave PAW DFT in our DFT code, with a cutoff of 540 eV (around which the plane waves fade out), the Γ point alone, Gaussian smearing of 0.01 eV and a dipole correction. Each gas is one molecule in a box, at the same cutoff. Structures were converged on r²SCAN+rVV10's own forces, to 0.03 eV/Å unless a doubt says otherwise, by our optimiser, in which a learned potential only chooses the next point. Each energy is then a single point with a search for lower electronic states, magnetic ones included. The values in HSE06-D3(BJ), optB88-vdW and rev-vdW-DF2 are such single points on r²SCAN+rVV10's structures, and not those methods' own minima or saddles. VASP 6.6.1 repeated r²SCAN+rVV10's single points, with its own PAW datasets and a cutoff of 600 eV. ωB97M-V was run only where r²SCAN+rVV10 gives the slab a gap of over 1.2 eV in all the states concerned.", "search_for_poses": "Poses of the whole molecule were proposed by the learned potential PET-MAD-S 1.6.0 and another learned potential, from 208 starts and by brief heating. DFT relaxed 6 of the lowest. The bound state is the lowest that stayed whole, of those and of the reactions' own starts, and a lower one may exist.", "search_for_reactions": "The sorts of reaction were chosen by rule, from the molecule's groups and the face's sites. Each was searched with the potential PET-MAD (PET-MAD-S 1.6, learned from r²SCAN without spin), with D3(BJ) added, from many docked starts at a few sites of each kind and from the lowest poses, by climbing from half-made bonds and by driving them. A second search with a learned potential proposed further paths. DFT followed the likeliest paths of the likeliest sorts, going by their tops and by how firmly their products are held. A product is its own path's, and a lower one may lie at another site. A saddle has a negative curvature in DFT, and was followed down on both sides. No barrier was searched for between the gas, the bound state and a path's own start, unless its outcome or doubts say so. A lower path, or another reaction altogether, may exist.", "warnings": "The optimiser's points go through the program's interface for dynamics, which can warn of a trajectory's energy whenever the search jumps to an unrelated structure. A real change of electronic state at a given structure shows against its single point, and is then listed as a doubt.", "states": "All of these are r²SCAN+rVV10's, unless a key names another method. An atom's number is its place in the cell, and a bonded neighbour is any atom within about 1.3 times the sum of the covalent radii, which at a saddle can be a mere contact. Energies count from the surface before the step, with any arriving gas far away. An imaginary wavenumber is from DFT's curvature along a direction that the optimiser's model gave, so its size is a lower limit. Atoms' moments are Hirshfeld's. A slab's gap and edges are those of the whole thin slab at its k-points, surface states and underside included, so they aren't the material's own. Where a molecule has no bound empty level, its LUMO is a state of its box. The dipole is the whole cell's, and is positive where its positive end is on top. Lists of vibrations hold the other atoms still, and so can give a smaller imaginary one. Positions are those of the molecule and the atoms that hold it, with the vacuum along +z."}, "known_errors": ["This method's transition states missed our check against measurements: r²SCAN+rVV10 put 18 of 19, mostly of small molecules on silicon and metals, lower against the gas than experiments do, and was off by 0.38 eV on average (76% of their mean size, or 3.7 decades in a rate at 250 °C), and rev-vdW-DF2 by 0.30 eV (59%). A second check judged r²SCAN+rVV10's mean errors by pass marks that we fixed beforehand. Its measurements are mostly of small molecules, and its desorptions mostly of weakly bound ones, near 200 K. The 55 free-energy barriers to desorption from metals were 22% off, mostly too high, which passes, but is no better than guessing one value for all (rev-vdW-DF2 was 30% off, mostly too low, and misses). Without Au and Ag r²SCAN+rVV10's error is 32%, which would miss. The 31 on bare oxides and graphite were 18% off, which passes (rev-vdW-DF2 was 29% off, and misses). The 20 prefactors of desorption were 1.5 decades off, mostly too high, which only just passes, but is no better than guessing one value for all. The 16 free-energy barriers to a first reaction on metals were 26% off, mostly too low, which misses (rev-vdW-DF2 was 26% off, mostly too low, and misses). The 14 free-energy barriers to a layer's decomposition on metals were 51% off, mostly too high, which misses, and is no better than guessing one value for all (rev-vdW-DF2 was 50% off, and misses). The worst was four times too high, in a perfect layer that left its fragments no free site, and 3 more layers gave no value. The 10 chances that a precursor reacts at a collision were 4.2 decades off, too high in 8, which misses, and is no better than guessing one value for all (rev-vdW-DF2 was 4.0 decades off, too high in 8, and misses). About half of those references are our estimates from the dose that saturates a face, whereas the calculation is for its best site. The 12 chances that H₂ or CH₄ reacts at a collision with a metal were 1.6 decades off, too high in 12, which passes (rev-vdW-DF2 was 1.0 decades off, too high in 10, and passes). The 43 full layers' densities were 27% off, which misses. On metals the outcome was right for 42 of 43 molecules that react on heating, and 18 of 27 that leave whole, which misses. Another 5 of its slowest cases hadn't ended. No rate was checked for a precursor of Mo, Ru or Hf, on a native oxide, or for any precursor on a layer.", "In r²SCAN+rVV10, 39 bound states moved by 0.02 eV on average (1% of the binding), and by 0.2 eV at most. The tops of 34 fastest reactions moved by 0.11 eV (11% of the barrier): four were lower by 0.1 to 0.5 eV, and three were higher, the worst by 0.8 and 1.2 eV. Once a slower reaction's top fell by 0.5 eV, which made it the fastest. Both searches share their potentials and their rules for sites, so they can miss the same path.", "Outside the rates, energies are electronic ones, extrapolated to no smearing, with no zero-point, thermal or entropy terms and no spin–orbit coupling. They hold for this slab and coverage, and the slab's size wasn't varied for this case.", "The face is one ideal slab, without steps, defects or impurities other than any that its description names, and it carries one such molecule in each cell.", "These are calculated steps on ideal slabs, and no forecast of whether or where a film grows, even where the methods agree. A rule that we built on such steps called 22 of 50 published cases of selective deposition rightly (44%), where always saying “no selectivity” gets 25.", "The Si₂N₂O slab isn't in its lowest form. The values here count from the slab as it was prepared, unless they say otherwise."], "doubts": ["This is one patch of 1.2 nm² of one glass, whose sites differ from each other and from other patches'. Its top has tetrahedra that share an edge, which may be unusually reactive."], "binding": {"value": {"quantity": "adsorption energy, which is negative where it binds. With its sign turned it's the barrier to desorption, if none lies in the way of adsorption", "eV": {"r²SCAN+rVV10": -1.14, "HSE06-D3(BJ)": -1.25, "optB88-vdW": -1.21, "rev-vdW-DF2": -0.97, "r²SCAN+rVV10 in VASP": -1.16}, "agreement": "The slab's 4 methods with dispersion agree on the sign, and span 0.28 eV, or 25% of r²SCAN+rVV10's value."}, "relaxed_poses_above_the_lowest_in_r²SCAN+rVV10_eV": "0.00, 0.00, 0.02, 0.27, 0.48, 0.50. These are the relaxations' own energies, before any search for a lower magnetic state.", "held_by": "1 bond between its Mo and the face's O and 2 hydrogen bonds between its Cl and the face's H", "shortest_distances_Å": {"its Mo to the face's O": 2.41, "its Cl to the face's H": 2.47}, "states": {"the surface alone": {"bonded_neighbours_Å": {"O104": "H105 0.96, Si75 1.64", "H115": "N113 1.01"}, "bader_charges_e": {"O104": -1.45, "H115": 0.4}, "gap_eV": {"r²SCAN+rVV10": 4.45, "HSE06-D3(BJ)": 5.21}, "band_edges_from_the_vacuum_eV": {"r²SCAN+rVV10": {"highest_filled": -5.58, "lowest_empty": -1.13}, "HSE06-D3(BJ)": {"highest_filled": -6.24, "lowest_empty": -1.03}}, "dipole_e_Å": -0.1}, "the free molecule": {"bonded_neighbours_Å": {"Mo116": "O117 1.65, Cl121 2.29, Cl118 2.29, Cl120 2.29, Cl119 2.29", "Cl118": "Mo116 2.29"}, "bader_charges_e": {"Mo116": 2.39, "Cl118": -0.44}, "homo_lumo_gap_eV": {"r²SCAN+rVV10": 1.66, "HSE06-D3(BJ)": 2.49}}, "the bound molecule": {"bonded_neighbours_Å": {"O104": "H105 0.97, Si75 1.68, Mo116 2.41", "H115": "N113 1.01", "Mo116": "O117 1.65, O104 2.41, Cl121 2.30, Cl120 2.30, Cl119 2.31, Cl118 2.35", "Cl118": "Mo116 2.35"}, "bader_charges_e": {"O104": -1.44, "H115": 0.42, "Mo116": 2.44, "Cl118": -0.52, "sum over the atoms from the gas": -0.1}, "gap_eV": {"r²SCAN+rVV10": 0.13, "HSE06-D3(BJ)": 0.86}, "dipole_e_Å": -0.54}}, "vibrations": {"method": "r²SCAN+rVV10, harmonic, with imaginary wavenumbers written as negative", "moving_atoms": "HCl4MoO2", "zero_point_energy_less_the_reactants_eV": 0.02, "wavenumbers_per_cm": [3769, 1047, 1008, 643, 382, 369, 364, 325, 309, 291, 263, 255, 206, 186, 175, 156, 149, 98, 80, 79, 61, 58, 36, 23]}, "positions_Å": "Si75 6.41 8.08 14.68; O104 7.23 8.59 16.06; H105 8.18 8.69 15.95; N113 6.37 13.20 17.02; H115 6.47 12.32 17.50; Mo116 6.68 8.61 18.41; O117 6.31 8.60 20.02; Cl118 8.00 10.56 18.33; Cl119 4.93 9.93 17.65; Cl120 8.67 7.47 18.50; Cl121 5.56 6.70 17.78"}, "reactions": [{"sort": "exchange of its Cl with the face's O–H", "equation": "O–H* + MoOCl₄ → O–MoOCl₃* + HCl", "reacting_bonds": {"where_the_path's_search_began": "at an OH bonded to one Si, with the proton brought to an NH₂ bonded to one Si", "bonds_to_form": ["Mo116–O104"], "bonds_to_break": ["O104–H105", "Mo116–Cl119"], "pairs_that_the_search_drew_together": ["H105–Cl119", "H105–N106"]}, "outcome": "Two saddles were found on the path.", "values": [{"quantity": "barrier, from the bound molecule to the highest saddle", "eV": {"r²SCAN+rVV10": 0.43, "HSE06-D3(BJ)": 0.49, "optB88-vdW": 0.42, "rev-vdW-DF2": 0.37, "r²SCAN+rVV10 in VASP": 0.42}, "agreement": "The slab's 4 methods with dispersion span 0.12 eV, or 28% of r²SCAN+rVV10's value."}, {"quantity": "energy of the highest saddle, from the reactants apart", "eV": {"r²SCAN+rVV10": -0.71, "HSE06-D3(BJ)": -0.76, "optB88-vdW": -0.79, "rev-vdW-DF2": -0.6, "r²SCAN+rVV10 in VASP": -0.73}, "agreement": "The slab's 4 methods with dispersion agree on the sign, and span 0.19 eV, or 27% of r²SCAN+rVV10's value."}, {"quantity": "reaction energy with all the products on the surface, from the reactants apart", "eV": {"r²SCAN+rVV10": -1.21, "HSE06-D3(BJ)": -1.39, "optB88-vdW": -1.25, "rev-vdW-DF2": -1.04, "r²SCAN+rVV10 in VASP": -1.23}, "agreement": "The slab's 4 methods with dispersion agree on the sign, and span 0.35 eV, or 29% of r²SCAN+rVV10's value."}, {"quantity": "reaction energy with the by-product in the gas, from the reactants apart", "eV": {"r²SCAN+rVV10": -0.47, "HSE06-D3(BJ)": -0.67, "optB88-vdW": -0.57, "rev-vdW-DF2": -0.41, "r²SCAN+rVV10 in VASP": -0.5}, "agreement": "The slab's 4 methods with dispersion agree on the sign, and span 0.26 eV, or 55% of r²SCAN+rVV10's value."}, {"quantity": "desorption energy of the by-product, which includes the surface's relaxation afterwards, with no barrier searched for", "eV": {"r²SCAN+rVV10": 0.74, "HSE06-D3(BJ)": 0.72, "optB88-vdW": 0.68, "rev-vdW-DF2": 0.63, "r²SCAN+rVV10 in VASP": 0.73}, "agreement": "The slab's 4 methods with dispersion agree on the sign, and span 0.11 eV, or 15% of r²SCAN+rVV10's value."}], "notes": ["Where two minima follow each other on the path, the saddle between them wasn't located. They can differ in conformation or in bonding."], "states": [{"state": "the path's start", "is": "a minimum", "energy_eV": -1.13, "lengths_Å": {"Mo116–O104": 2.41, "O104–H105": 0.96, "Mo116–Cl119": 2.3, "H105–Cl119": 3.82, "H105–N106": 4.07}, "bonded_neighbours_Å": {"O104": "H105 0.96, Si75 1.68, Mo116 2.41", "H105": "O104 0.96", "N106": "H108 1.01, H107 1.01, Si76 1.68", "Mo116": "O117 1.65, O104 2.41, Cl119 2.30, Cl121 2.30, Cl118 2.32, Cl120 2.35", "Cl119": "Mo116 2.30"}, "bader_charges_e": {"O104": -1.44, "H105": 0.62, "N106": -1.61, "Mo116": 2.44, "Cl119": -0.45, "sum over the atoms from the gas": -0.1}, "gap_eV": {"r²SCAN+rVV10": 0.16, "HSE06-D3(BJ)": 0.9}, "dipole_e_Å": -0.55}, {"state": "saddle 1", "is": "a saddle", "energy_eV": -0.71, "lengths_Å": {"Mo116–O104": 2.26, "O104–H105": 1.28, "Mo116–Cl119": 2.35, "H105–Cl119": 2.95, "H105–N106": 1.28}, "angles_deg": {"H105–O104–Mo116": 102, "Cl119–Mo116–O104": 80}, "imaginary_wavenumber_per_cm": 926, "bonded_neighbours_Å": {"O104": "Si75 1.65, Mo116 2.26", "H105": "N106 1.28", "N106": "H107 1.02, H108 1.02, H105 1.28, Si76 1.77", "Mo116": "O117 1.66, O104 2.26, Cl118 2.32, Cl121 2.32, Cl120 2.33, Cl119 2.35", "Cl119": "Mo116 2.35"}, "bader_charges_e": {"O104": -1.49, "H105": 0.57, "N106": -1.5, "Mo116": 2.47, "Cl119": -0.51}, "gap_eV": {"r²SCAN+rVV10": 0.31, "HSE06-D3(BJ)": 1.06}, "dipole_e_Å": -0.68}, {"state": "intermediate 1", "is": "a minimum", "energy_eV": -1.21, "lengths_Å": {"Mo116–O104": 1.97, "O104–H105": 3.23, "Mo116–Cl119": 2.45, "H105–Cl119": 2.64, "H105–N106": 1.04}, "bonded_neighbours_Å": {"O104": "Si75 1.61, Mo116 1.97", "H105": "N106 1.04", "N106": "H108 1.03, H105 1.04, H107 1.04, Si76 1.83", "Mo116": "O117 1.67, O104 1.97, Cl120 2.35, Cl118 2.35, Cl121 2.37, Cl119 2.45", "Cl119": "Mo116 2.45"}, "bader_charges_e": {"O104": -1.42, "H105": 0.49, "N106": -1.43, "Mo116": 2.52, "Cl119": -0.58}, "gap_eV": {"r²SCAN+rVV10": 0.65, "HSE06-D3(BJ)": 1.51}, "dipole_e_Å": -0.88}, {"state": "intermediate 2", "is": "a minimum", "energy_eV": -1.11, "lengths_Å": {"Mo116–O104": 1.97, "O104–H105": 3.25, "Mo116–Cl119": 2.49, "H105–Cl119": 2.65, "H105–N106": 1.04}}, {"state": "saddle 2", "is": "a saddle", "energy_eV": -0.99, "lengths_Å": {"Mo116–O104": 1.89, "O104–H105": 3.31, "Mo116–Cl119": 3.05, "H105–Cl119": 2.58, "H105–N106": 1.03}, "angles_deg": {"H105–O104–Mo116": 78, "Cl119–Mo116–O104": 74}, "imaginary_wavenumber_per_cm": 89, "bonded_neighbours_Å": {"O104": "Si75 1.64, Mo116 1.89", "H105": "N106 1.03", "N106": "H105 1.03, H108 1.03, H107 1.03, Si76 1.83", "Mo116": "O117 1.66, O104 1.89, Cl120 2.29, Cl121 2.34, Cl118 2.36", "Cl119": "none"}, "bader_charges_e": {"O104": -1.34, "H105": 0.49, "N106": -1.43, "Mo116": 2.5, "Cl119": -0.73}, "gap_eV": {"r²SCAN+rVV10": 0.41, "HSE06-D3(BJ)": 1.22}, "dipole_e_Å": -0.68}, {"state": "the path's end", "is": "a minimum", "energy_eV": -1.21, "lengths_Å": {"Mo116–O104": 1.83, "O104–H105": 3.48, "Mo116–Cl119": 3.79, "H105–Cl119": 2.71, "H105–N106": 1.02}, "bonded_neighbours_Å": {"O104": "Si75 1.67, Mo116 1.83", "H105": "N106 1.02", "N106": "H105 1.02, H107 1.03, H108 1.03, Si76 1.87", "Mo116": "O117 1.65, O104 1.83, Cl120 2.30, Cl121 2.34, Cl118 2.34", "Cl119": "Si76 2.41"}, "bader_charges_e": {"O104": -1.27, "H105": 0.46, "N106": -1.38, "Mo116": 2.51, "Cl119": -0.77}, "gap_eV": {"r²SCAN+rVV10": 0.37, "HSE06-D3(BJ)": 1.15}, "dipole_e_Å": -0.46, "other_bonds_since_the_reactants": "Si76–Cl119 formed"}, {"state": "the surface after the step", "is": "a minimum", "lengths_Å": {"Mo116–O104": 1.84}, "bonded_neighbours_Å": {"O104": "Si75 1.67, Mo116 1.84", "N106": "H107 1.01, H108 1.01, Si76 1.68", "Mo116": "O117 1.66, O104 1.84, Cl121 2.30, Cl120 2.32, Cl118 2.35"}, "bader_charges_e": {"O104": -1.28, "N106": -1.62, "Mo116": 2.51}, "gap_eV": {"r²SCAN+rVV10": 0.58, "HSE06-D3(BJ)": 1.37}, "band_edges_from_the_vacuum_eV": {"r²SCAN+rVV10": {"highest_filled": -6.3, "lowest_empty": -5.72}, "HSE06-D3(BJ)": {"highest_filled": -6.88, "lowest_empty": -5.51}}, "dipole_e_Å": -0.56}, {"state": "the leaving gas", "is": "a molecule of HCl", "lengths_Å": {"H105–Cl119": 1.28}, "bonded_neighbours_Å": {"H105": "Cl119 1.28", "Cl119": "H105 1.28"}, "bader_charges_e": {"H105": 0.29, "Cl119": -0.29}, "homo_lumo_gap_eV": {"r²SCAN+rVV10": 7.77, "HSE06-D3(BJ)": 8.29}}], "vibrations_at_its_top": {"method": "r²SCAN+rVV10, harmonic, with imaginary wavenumbers written as negative", "moving_atoms": "H3Cl4MoNO2", "zero_point_energy_less_the_reactants_eV": -0.04, "wavenumbers_per_cm": [3529, 3450, 1617, 1554, 1493, 1032, 910, 873, 726, 659, 586, 468, 369, 362, 347, 329, 294, 288, 260, 244, 204, 197, 192, 155, 145, 126, 96, 84, 66, 57, 44, 32, -876]}, "positions_Å": {"saddle 1": "Si75 6.40 8.04 14.74; Si76 7.65 5.10 14.89; O104 7.19 8.10 16.19; H105 7.74 6.96 16.37; N106 8.17 5.76 16.45; H107 7.78 5.36 17.29; H108 9.18 5.79 16.57; Mo116 6.56 8.67 18.29; O117 5.94 8.95 19.80; Cl118 4.98 10.00 17.24; Cl119 5.28 6.71 17.97; Cl120 8.06 10.44 18.13; Cl121 8.37 7.40 19.00", "the surface after the step": "Si75 6.38 8.07 14.66; Si76 7.72 5.03 14.99; O104 7.09 8.52 16.10; N106 8.16 5.12 16.61; H107 8.15 4.29 17.18; H108 8.83 5.81 16.94; Mo116 7.02 8.87 17.90; O117 6.37 7.58 18.71; Cl118 5.01 10.01 17.48; Cl120 7.47 10.63 19.35; Cl121 9.26 8.39 18.08"}, "notes_on_the_results": {"doubts": ["At its path's end the HCl has given its proton to another atom, so its desorption energy includes its forming again."]}}, {"sort": "addition of the face's O–H to its oxo ligand", "equation": "O–H* + MoOCl₄ → O–MoCl₄(OH)*", "outcome": "DFT's search first gave a path at whose start a proton had already moved. DFT drove that back, to a minimum at about -0.26 eV in r²SCAN+rVV10, and the saddle on that way is the one given. The rest of the path has a saddle 0.36 eV lower in r²SCAN+rVV10, and any doubts or notes on a saddle are that part's. The other proposed paths weren't followed again.", "doubts": ["Some of these results are doubtful; see the notes after them."], "values": [{"quantity": "barrier, from the bound molecule to the highest saddle", "eV": {"r²SCAN+rVV10": 1.1, "HSE06-D3(BJ)": 1.19, "optB88-vdW": 1.12, "rev-vdW-DF2": 1.06, "r²SCAN+rVV10 in VASP": 1.11}, "agreement": "The slab's 4 methods with dispersion span 0.13 eV, or 12% of r²SCAN+rVV10's value."}, {"quantity": "energy of the highest saddle, from the reactants apart", "eV": {"r²SCAN+rVV10": -0.04, "HSE06-D3(BJ)": -0.06, "optB88-vdW": -0.09, "rev-vdW-DF2": 0.09, "r²SCAN+rVV10 in VASP": -0.05}, "agreement": "The slab's 4 methods with dispersion disagree on the sign, and span 0.18 eV, about a value near zero."}, {"quantity": "reaction energy with all the products on the surface, from the reactants apart", "eV": {"r²SCAN+rVV10": -0.41, "HSE06-D3(BJ)": -0.36, "optB88-vdW": -0.53, "rev-vdW-DF2": -0.35, "r²SCAN+rVV10 in VASP": -0.43}, "agreement": "The slab's 4 methods with dispersion agree on the sign, and span 0.18 eV, or 44% of r²SCAN+rVV10's value."}], "states": [{"state": "the saddle", "lengths_Å": {"O102–H110": 1.11, "O109–Mo116": 2.02, "O109–H110": 1.36}, "imaginary_wavenumber_per_cm": 192, "bonded_neighbours_Å": {"O102": "H103 0.97, H110 1.11, Si73 1.77", "O109": "Si80 1.64, Mo116 2.02", "H110": "O102 1.11", "Mo116": "O117 1.68, O109 2.02, Cl119 2.27, Cl118 2.32, Cl121 2.36, Cl120 2.49"}, "bader_charges_e": {"O102": -1.38, "O109": -1.41, "H110": 0.67, "Mo116": 2.53}, "gap_eV": {"r²SCAN+rVV10": 0.36, "HSE06-D3(BJ)": 1.21}, "dipole_e_Å": -0.59}, {"state": "the path's end", "is": "a minimum", "energy_eV": -0.41, "lengths_Å": {"H103–O117": 1.05, "Mo116–O109": 1.9, "O102–H103": 1.43, "H110–O102": 0.99, "O109–H110": 2.88}, "bonded_neighbours_Å": {"O102": "H110 0.99, Si73 1.67", "H103": "O117 1.05", "O109": "Si80 1.62, Mo116 1.90", "H110": "O102 0.99", "Mo116": "O117 1.80, O109 1.90, Cl119 2.28, Cl118 2.31, Cl120 2.35, Cl121 2.37", "O117": "H103 1.05, Mo116 1.80"}, "bader_charges_e": {"O102": -1.46, "H103": 0.68, "O109": -1.33, "H110": 0.65, "Mo116": 2.57, "O117": -0.99, "sum over the atoms from the gas": -0.29}, "gap_eV": {"r²SCAN+rVV10": 0.33, "HSE06-D3(BJ)": 1.08}, "dipole_e_Å": -0.61}], "notes_on_the_results": {"doubts": ["Its product is only a shoulder just past the saddle, and no settled form of it was found.", "Its top is that of an earlier step, on the one way that DFT traced back from its path's start, and another way might be lower."]}}, {"sort": "exchange of its Cl with the face's N–H", "equation": "N–H* + MoOCl₄ → N–MoOCl₃* + HCl", "reacting_bonds": {"where_the_path's_search_began": "at an NH₂ bonded to one Si, with that group's own hydrogen", "bonds_to_form": ["Mo116–N106"], "bonds_to_break": ["N106–H107", "Mo116–Cl118"], "pairs_that_the_search_drew_together": ["H107–Cl118"]}, "outcome": "Two saddles were found on the path. DFT relaxed another start at this site to a minimum with the by-product still adsorbed, and that gives the products on the surface. No way to it was joined.", "doubts": ["Some of these results are doubtful; see the notes after them."], "values": [{"quantity": "barrier, from the bound molecule to the highest saddle", "eV": {"r²SCAN+rVV10": 0.92, "HSE06-D3(BJ)": 0.95, "optB88-vdW": 0.87, "rev-vdW-DF2": 0.83, "r²SCAN+rVV10 in VASP": 0.92}, "agreement": "The slab's 4 methods with dispersion span 0.12 eV, or 13% of r²SCAN+rVV10's value."}, {"quantity": "energy of the highest saddle, from the reactants apart", "eV": {"r²SCAN+rVV10": -0.22, "HSE06-D3(BJ)": -0.3, "optB88-vdW": -0.34, "rev-vdW-DF2": -0.13, "r²SCAN+rVV10 in VASP": -0.24}, "agreement": "The slab's 4 methods with dispersion agree on the sign, and span 0.21 eV, or 95% of r²SCAN+rVV10's value."}, {"quantity": "reaction energy with all the products on the surface, from the reactants apart", "eV": {"r²SCAN+rVV10": -0.72, "HSE06-D3(BJ)": -0.9, "optB88-vdW": -0.77, "rev-vdW-DF2": -0.56, "r²SCAN+rVV10 in VASP": -0.75}, "agreement": "The slab's 4 methods with dispersion agree on the sign, and span 0.34 eV, or 47% of r²SCAN+rVV10's value."}, {"quantity": "reaction energy with the by-product in the gas, from the reactants apart", "eV": {"r²SCAN+rVV10": -0.17, "HSE06-D3(BJ)": -0.33, "optB88-vdW": -0.19, "rev-vdW-DF2": -0.03, "r²SCAN+rVV10 in VASP": -0.19}, "agreement": "The slab's 4 methods with dispersion agree on the sign, and span 0.30 eV, or 176% of r²SCAN+rVV10's value."}, {"quantity": "desorption energy of the by-product, which includes the surface's relaxation afterwards, with no barrier searched for", "eV": {"r²SCAN+rVV10": 0.55, "HSE06-D3(BJ)": 0.56, "optB88-vdW": 0.58, "rev-vdW-DF2": 0.54, "r²SCAN+rVV10 in VASP": 0.56}, "agreement": "The slab's 4 methods with dispersion agree on the sign, and span 0.04 eV, or 7% of r²SCAN+rVV10's value."}], "notes": ["Where two minima follow each other on the path, the saddle between them wasn't located. They can differ in conformation or in bonding.", "rev-vdW-DF2's values are less sure, since the program warned of saddle 1 (uncompensated moments)."], "states": [{"state": "saddle 1", "is": "a saddle", "energy_eV": -0.22, "lengths_Å": {"Mo116–N106": 2.25, "N106–H107": 1.04, "Mo116–Cl118": 3.21, "H107–Cl118": 2.05}, "angles_deg": {"H107–N106–Mo116": 97, "Cl118–Mo116–N106": 62}, "imaginary_wavenumber_per_cm": 101, "bonded_neighbours_Å": {"N106": "H108 1.02, H107 1.04, Si76 1.78, Mo116 2.25", "H107": "N106 1.04", "Mo116": "O117 1.65, Cl121 2.24, Cl119 2.28, Cl120 2.28, N106 2.25", "Cl118": "none"}, "bader_charges_e": {"N106": -1.56, "H107": 0.47, "Mo116": 2.39, "Cl118": -0.73}, "gap_eV": {"r²SCAN+rVV10": 0.02, "HSE06-D3(BJ)": 0.59}, "dipole_e_Å": -0.66}, {"state": "the surface after the step", "is": "a minimum", "lengths_Å": {"Mo116–N106": 1.95}, "bonded_neighbours_Å": {"N106": "H108 1.02, Si76 1.74, Mo116 1.95", "Mo116": "O117 1.65, N106 1.95, Cl119 2.29, Cl121 2.35, Cl120 2.40"}, "bader_charges_e": {"N106": -1.52, "Mo116": 2.46}, "gap_eV": {"r²SCAN+rVV10": 1.06, "HSE06-D3(BJ)": 1.95}, "band_edges_from_the_vacuum_eV": {"r²SCAN+rVV10": {"highest_filled": -6.3, "lowest_empty": -5.25}, "HSE06-D3(BJ)": {"highest_filled": -6.96, "lowest_empty": -5.01}}, "dipole_e_Å": -0.56}, {"state": "the products together on the surface", "bonded_neighbours_Å": {"N106": "H108 1.02, Si76 1.73, Mo116 1.95", "H107": "Cl118 1.34", "Mo116": "O117 1.65, N106 1.95, Cl119 2.28, Cl121 2.34, Cl120 2.41", "Cl118": "H107 1.34"}, "bader_charges_e": {"N106": -1.53, "H107": 0.43, "Mo116": 2.46, "Cl118": -0.46}, "gap_eV": {"r²SCAN+rVV10": 1.12, "HSE06-D3(BJ)": 2.01}, "dipole_e_Å": -0.72}], "notes_on_the_results": {"doubts": ["By intermediate 2, H107–N113 formed too.", "Another proposed path, which might be lower, came to nothing in DFT. It reacted in another way first."]}}], "other_sorts_that_were_searched": [{"sort": "addition of the face's N–H to its oxo ligand", "equation": "N–H* + MoOCl₄ → N–MoCl₄(OH)*", "outcome": "The potential ranked it behind those above, so DFT didn't follow it."}], "rates": {"about": "Rates are by transition-state theory, from each named method's energies on r²SCAN+rVV10's structures, with a value for each temperature. The spread is the range of the methods' logarithms. rev-vdW-DF2 and optB88-vdW are close kin, so their agreement shows little. Gases are ideal, with their translation, rigid rotation, symmetry number and spin. Calculated vibrations are r²SCAN+rVV10's harmonic ones, of the whole molecule and of the surface's light atoms that it engages. A small imaginary one counts as real, and any under 50 cm⁻¹ is raised to that. Estimated vibrations come from a rule of ours, which turns a gas's rigid motions into soft vibrations and is fitted to calculated ones, so their prefactors are only typical ones. On 919 calculated states, most of them outside that fit, it misses the free energy's thermal part by 12% on average (about 13-fold in a rate at 280 °C), and by far more with bulky ligands, so it's shifted to match a like calculated state where there is one. Every site is taken to cover 0.2 nm², to match the calculated one, to ignore its neighbours and to trap each molecule that strikes it while it's empty. Desorption follows from that by detailed balance. “At once” marks a constant over kT/h, about 10¹³ s⁻¹, where this theory fails and no spread is given. A reaction's rate is how fast an unreacted site is converted for good, if that were its only reaction. A product can fall back until its by-product leaves, or until a further step uses it up, which is assumed to take a second. Only the time that a site spends unreacted is counted, so a rate can exceed that step's. The rate includes the wait for a molecule, so it can't exceed the collisions, and methods that all reach that limit may still differ on the barrier. Tunnelling, other conformers and a weakly bound molecule's free gliding are left out, so the spread isn't the whole error. These are single steps on an ideal face, and not rates of growth.", "celsius": [150, 250, 350, 450], "gas_pressure_Pa": 10, "log10_collisions_with_a_site_per_second": [4.2, 4.2, 4.1, 4.1], "the_whole_molecule": {"vibrations": "calculated", "entropy_of_adsorption_J_per_mol_K_at_250_C_and_1_bar": -176, "desorption": {"log10_prefactor_per_second_at_250_C": 17.1, "arrhenius_activation_energy_eV_at_250_C": {"r²SCAN+rVV10": 1.02, "rev-vdW-DF2": 0.86, "optB88-vdW": 1.09, "HSE06-D3(BJ)": 1.14}, "log10_rate_constant_per_second": {"r²SCAN+rVV10": [4.9, 7.3, 8.9, 10.0], "rev-vdW-DF2": [6.9, 8.9, 10.2, 11.1], "optB88-vdW": [4.1, 6.6, 8.3, 9.5], "HSE06-D3(BJ)": [3.5, 6.2, 7.9, 9.1], "spread": [3.4, 2.7, 2.3, 2.0]}}, "log10_share_of_sites_taken_if_it_did_not_react": {"r²SCAN+rVV10": [-0.8, -3.1, -4.7, -5.9], "rev-vdW-DF2": [-2.7, -4.7, -6.1, -7.0], "optB88-vdW": [-0.2, -2.4, -4.2, -5.4], "HSE06-D3(BJ)": [-0.1, -2.0, -3.8, -5.1], "spread": [2.6, 2.7, 2.3, 1.9]}}, "reactions": [{"equation": "O–H* + MoOCl₄ → O–MoOCl₃* + HCl", "vibrations": "calculated", "over_its_transition_state_from_the_bound_molecule": {"log10_prefactor_per_second_at_250_C": 11.6, "arrhenius_activation_energy_eV_at_250_C": {"r²SCAN+rVV10": 0.33, "rev-vdW-DF2": 0.28, "optB88-vdW": 0.32, "HSE06-D3(BJ)": 0.4}, "log10_rate_constant_per_second": {"r²SCAN+rVV10": [7.6, 8.4, 8.9, 9.3], "rev-vdW-DF2": [8.3, 8.9, 9.4, 9.7], "optB88-vdW": [7.8, 8.5, 9.0, 9.4], "HSE06-D3(BJ)": [6.9, 7.8, 8.4, 8.8], "spread": [1.4, 1.1, 1.0, 0.9]}}, "log10_reverse_rate_constant_per_second": {"r²SCAN+rVV10": [8.0, 8.9, 9.5, 9.9], "rev-vdW-DF2": [8.8, 9.5, 10.0, 10.4], "optB88-vdW": [8.6, 9.3, 9.8, 10.2], "HSE06-D3(BJ)": [6.5, 7.7, 8.5, 9.0], "spread": [2.3, 1.8, 1.5, 1.4]}, "desorption_of_its_by_product": {"log10_prefactor_per_second_at_250_C": 16.6, "arrhenius_activation_energy_eV_at_250_C": {"r²SCAN+rVV10": 0.55, "rev-vdW-DF2": 0.44, "optB88-vdW": 0.49, "HSE06-D3(BJ)": 0.54}, "log10_rate_constant_per_second": {"r²SCAN+rVV10": [10.1, 11.3, 12.2, 12.8], "rev-vdW-DF2": [11.4, 12.4, 13.0, "at once"], "optB88-vdW": [10.8, 11.9, 12.7, "at once"], "HSE06-D3(BJ)": [10.2, 11.5, 12.3, 12.9], "spread": [1.3, 1.1, 0.8, null]}}, "log10_chance_that_a_colliding_molecule_reacts_before_it_leaves": {"r²SCAN+rVV10": [0.0, 0.0, -0.3, -0.8], "rev-vdW-DF2": [0.0, -0.3, -0.9, -1.5], "optB88-vdW": [0.0, 0.0, -0.1, -0.4], "HSE06-D3(BJ)": [0.0, 0.0, -0.1, -0.5], "spread": [0.0, 0.3, 0.8, 1.1]}, "log10_rate_per_site_per_second_if_it_were_the_only_reaction": {"r²SCAN+rVV10": [4.2, 4.1, 3.9, 3.3], "rev-vdW-DF2": [4.2, 3.9, 3.2, 2.6], "optB88-vdW": [4.2, 4.2, 4.0, 3.7], "HSE06-D3(BJ)": [4.2, 4.2, 4.0, 3.6], "spread": [0.0, 0.3, 0.8, 1.1]}}, {"equation": "O–H* + MoOCl₄ → O–MoCl₄(OH)*", "note": "By r²SCAN+rVV10 at 150 °C its product mostly falls back, so its rate rests on the assumed further step, and would be higher if that is quicker.", "vibrations": "calculated and estimated", "over_its_transition_state_from_the_bound_molecule": {"log10_prefactor_per_second_at_250_C": 12.1, "log10_rate_constant_per_second": {"r²SCAN+rVV10": [0.1, 2.4, 3.9, 5.0], "rev-vdW-DF2": [0.5, 2.7, 4.2, 5.3], "optB88-vdW": [-0.2, 2.1, 3.7, 4.9], "HSE06-D3(BJ)": [-1.1, 1.4, 3.1, 4.4], "spread": [1.6, 1.3, 1.1, 0.9]}}, "log10_rate_per_site_per_second_if_it_were_the_only_reaction": {"r²SCAN+rVV10": [-9.9, -10.8, -11.4, -11.8], "rev-vdW-DF2": [-10.6, -11.4, -11.9, -12.3], "optB88-vdW": [-8.8, -9.7, -10.5, -11.0], "HSE06-D3(BJ)": [-11.2, -11.3, -11.8, -12.2], "spread": [2.4, 1.7, 1.4, 1.3]}}, {"equation": "N–H* + MoOCl₄ → N–MoOCl₃* + HCl", "vibrations": "calculated and estimated", "over_its_transition_state_from_the_bound_molecule": {"log10_prefactor_per_second_at_250_C": 11.6, "log10_rate_constant_per_second": {"r²SCAN+rVV10": [1.2, 3.2, 4.5, 5.5], "rev-vdW-DF2": [2.1, 3.9, 5.2, 6.1], "optB88-vdW": [1.7, 3.6, 4.9, 5.8], "HSE06-D3(BJ)": [0.8, 2.8, 4.2, 5.3], "spread": [1.3, 1.1, 1.0, 0.8]}}, "log10_rate_per_site_per_second_if_it_were_the_only_reaction": {"r²SCAN+rVV10": [0.4, 0.0, -0.2, -0.4], "rev-vdW-DF2": [-0.6, -0.8, -0.9, -1.0], "optB88-vdW": [1.5, 1.2, 0.7, 0.4], "HSE06-D3(BJ)": [0.7, 0.8, 0.5, 0.2], "spread": [2.1, 2.0, 1.6, 1.4]}}]}, "run_times": ["relaxations with a learned potential, and not DFT, 2 runs (121 atoms): 2 to 42 s each on one shared H100.", "anneals by molecular dynamics, and relaxations with a learned potential, and not DFT, 4 runs (119 to 121 atoms): 19 to 70 s each on one shared H100.", "search for poses with the learned potential PET-MAD-S 1.6.0 and D3 (121 atoms): 1,499 s on 16 vCPUs (AMD EPYC).", "r²SCAN+rVV10 relaxation in our DFT code, with the learned potential PET-MAD choosing the steps, 15 runs (115 to 121 atoms): 38 to 126 s each on 16 vCPUs (AMD EPYC, Intel Xeon).", "r²SCAN+rVV10 single point in our DFT code, with a search for lower electronic states, 26 runs (115 to 121 atoms): 38 to 731 s each on 16 vCPUs (AMD EPYC, Intel Xeon).", "r²SCAN+rVV10 relaxation of a molecule in our DFT code, with the learned potential PET-MAD choosing the steps, 3 runs (2 to 6 atoms): 10 to 19 s each on 8 vCPUs (AMD EPYC).", "r²SCAN+rVV10 single point of a molecule in our DFT code, with a search for lower electronic states, 3 runs (2 to 6 atoms): 11 to 23 s each on 8 vCPUs (AMD EPYC).", "search for the step's paths with the learned potential PET-MAD and D3(BJ), 4 runs (121 atoms): 4,894 to 7,001 s each on 16 vCPUs (AMD EPYC).", "first guesses at the step's saddles with the learned potential PET-MAD and D3(BJ), 4 runs (121 atoms): 305 to 948 s each on 16 vCPUs (AMD EPYC, Intel Xeon).", "searches for saddles and their ends with a learned potential, and not DFT, 12 runs (121 atoms): 29 to 694 s each on one shared H100.", "checks of the proposed structures with the learned potential PET-MAD and D3(BJ), 4 runs (121 atoms): 336 to 1,813 s each on 8 vCPUs (Intel Xeon).", "r²SCAN+rVV10 search for saddles and their ends in our DFT code, with the learned potential PET-MAD choosing the steps, 3 runs (121 atoms): 1,212 to 3,396 s each on 32 vCPUs (AMD EPYC).", "r²SCAN+rVV10 search for saddles and their ends in our DFT code, with the learned potential PET-MAD choosing the steps, 3 runs (121 atoms): 199 to 7,867 s each on 16 vCPUs (AMD EPYC, Intel Xeon).", "rev-vdW-DF2 single point of a molecule in our DFT code, with a search for lower electronic states, 3 runs (2 to 6 atoms): 15 to 56 s each on 8 vCPUs (AMD EPYC, Intel Xeon).", "optB88-vdW single point of a molecule in our DFT code, with a search for lower electronic states, 3 runs (2 to 6 atoms): 15 to 32 s each on 8 vCPUs (AMD EPYC, Intel Xeon).", "HSE06-D3(BJ) single point of a molecule in our DFT code, with a search for lower electronic states, 3 runs (2 to 6 atoms): 15 to 31 s each on 8 vCPUs (AMD EPYC, Intel Xeon).", "rev-vdW-DF2 single point in our DFT code, with a search for lower electronic states, 4 runs (115 to 121 atoms): 25 to 108 s each on 16 vCPUs (AMD EPYC, Intel Xeon).", "optB88-vdW single point in our DFT code, with a search for lower electronic states, 4 runs (115 to 121 atoms): 29 to 105 s each on 16 vCPUs (AMD EPYC, Intel Xeon).", "HSE06-D3(BJ) single point in our DFT code, with a search for lower electronic states (115 atoms): 16 s on one H200.", "rev-vdW-DF2 single points on 6 structures in our DFT code, with a search for lower electronic states, 2 runs (121 atoms): 432 to 611 s each on 16 vCPUs (Intel Xeon).", "optB88-vdW single points on 6 structures in our DFT code, with a search for lower electronic states, 2 runs (121 atoms): 578 to 730 s each on 16 vCPUs (Intel Xeon).", "HSE06-D3(BJ) single points on 6 structures in our DFT code, with a search for lower electronic states, 2 runs (121 atoms): 955 to 3,164 s each on 16 vCPUs (AMD EPYC, Intel Xeon).", "rev-vdW-DF2 single points on 3 structures in our DFT code, with a search for lower electronic states (121 atoms): 296 s on 16 vCPUs (Intel Xeon).", "optB88-vdW single points on 3 structures in our DFT code, with a search for lower electronic states (121 atoms): 132 s on 16 vCPUs (AMD EPYC).", "HSE06-D3(BJ) single points on 3 structures in our DFT code, with a search for lower electronic states (121 atoms): 755 s on 16 vCPUs (Intel Xeon).", "r²SCAN+rVV10 force constants by finite differences in our DFT code, 11 runs (115 to 121 atoms): 160 to 1,623 s each on 16 vCPUs (AMD EPYC, Intel Xeon).", "r²SCAN+rVV10 force constants by finite differences in our DFT code, 2 runs (2 to 6 atoms): 31 to 155 s each on 8 vCPUs (AMD EPYC).", "HSE06-D3(BJ) single point in our DFT code, with a search for lower electronic states, 3 runs (121 atoms): 134 to 412 s each on 16 vCPUs (AMD EPYC, Intel Xeon)."]}